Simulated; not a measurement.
{"formula": "ZrCo4Rh", "space_group": "F-43m", "property": "plasma frequency and Fermi velocity", "method": {"name": "r²SCAN", "program": "The DFT code and BoltzTraP2 26.3.1", "known_error": "In our tests on 28 metals, its plasma frequencies missed the measured ones by 13% in the median and were mostly too high, most of all in the magnets Fe and FeSn, at 1.7 and 2.6 times the measured."}, "notes": ["BoltzTraP2 interpolated the bands from 104 irreducible k-points. The sums over the Fermi surface are at 300 K, without spin–orbit coupling. The plasma frequency is Drude's, unscreened. All electrons are taken to have one mean free path λ, which isn't calculated. Correlations that make electrons heavier are left out.", "These are the figures of the magnetic order that is given, and can change much with that order.", "The remaining notes are on the crystal's structure and ground state.", "r²SCAN puts the magnetic metals Cr, Fe and Co too low in energy beside many of their compounds, so one that has been made can seem unstable, most of all where that element is among its competing phases.", "r²SCAN can give a metal moments that are too large, or that the real one lacks, and can choose the wrong order."], "caution": "The crystal's structure or ground state is in some doubt; see the notes after the results.", "values": {"plasma_frequency_eV": 3.06, "rms_fermi_velocity_1e5_m_per_s": 2.93, "resistivity_times_mean_free_path_1e-16_ohm_m2": 19.2, "spin_polarisation_of_current_percent": 63}, "structure": {"cell": {"a": 6.768}, "sites": [["Zr", "4a", 0, 0, 0], ["Co", "16e", 0.625, 0.625, 0.625], ["Rh", "4c", 0.25, 0.25, 0.25]], "relaxed_in": "r²SCAN", "starting_structure": "a calculated one from the Alexandria database"}, "ground_state": {"method": "r²SCAN", "program": "dft", "energy_above_hull_meV_per_atom": 46, "magnetic_order": "ferromagnetic"}, "notes_on_the_results": {"notes": ["The mean plasma frequency is 2.76 eV for the majority spin and 1.32 eV for the minority spin, which add in squares. In these sums the two spins have 0.18 and 0.36 states per eV and atom, with root-mean-square velocities of 4.54 and 1.56 × 10⁵ m/s. With one relaxation time, the current's spin polarisation is 63%, in favour of the majority spin.", "The remaining notes are on the crystal's structure and ground state.", "The ground state leaves out spin–orbit coupling, which is strong on Rh, and can change or remove the moments, and with them the order and any gap."]}, "run_times": {"this_property": ["r²SCAN single point with band energies, 2 runs (6 atoms, 11×11×11 k-mesh, spin-polarised): 20 s (bands at 45 k-points) and 26 s (bands at 104 k-points) on 4 vCPUs (AMD EPYC).", "r²SCAN single point with band energies (6 atoms, 11×11×11 k-mesh, bands at 320 k-points, spin-polarised): 22 s on 16 vCPUs (AMD EPYC).", "BoltzTraP2, band interpolation and Boltzmann transport, 2 runs (6 atoms, 12 bands): 11 s (45 irreducible k-points) and 13 s (104 irreducible k-points) on 4 vCPUs (Intel Xeon).", "Together these used 11 vCPU-minutes."]}}